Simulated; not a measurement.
{"formula": "ZrCo3Si2", "space_group": "P6/mmm", "property": "Bader charges", "method": {"name": "r²SCAN, with Bader's analysis of the density", "program": "our DFT code", "known_error": "In our tests on over 100 crystals, our DFT code's and VASP's mean charges of an element differed by 0.01 e in the median, and by about 0.3 e at most, in perchlorates, where our DFT code's match a calculation with all the electrons."}, "notes": ["A Bader charge is not an oxidation state: in a salt it's usually smaller, and in an alloy it also counts how the atoms share the space.", "Our own script averages the atoms' charges, and gives any maximum of the density on a bond between two like atoms of a non-metal or metalloid to those atoms.", "Electrons between the atoms, as in an electride, count as an atom's unless the density has a maximum there.", "The remaining notes are on the crystal's structure and ground state.", "r²SCAN puts the magnetic metals Cr, Fe and Co too low in energy beside many of their compounds, so one that has been made can seem unstable, most of all where that element is among its competing phases."], "values": {"mean_charges_e": {"Zr": 1.77, "Co": -0.68, "Si": 0.13}, "mean_basin_volumes_Å3": {"Zr": 13.4, "Co": 12.9, "Si": 11.6}}, "structure": {"cell": {"a": 4.964, "c": 3.535}, "sites": [["Zr", "1a", 0, 0, 0], ["Co", "3g", 0.5, 0, 0.5], ["Si", "2c", "1/3", "2/3", 0]], "relaxed_in": "r²SCAN", "starting_structure": "a calculated one from the Alexandria database"}, "ground_state": {"method": "r²SCAN", "program": "our DFT code", "energy_above_hull_meV_per_atom": 41, "magnetic_order": "none"}, "notes_on_the_results": {"notes": ["The remaining notes are on the crystal's structure and ground state.", "Another structure of this formula, one from Alexandria in space group C2/m, lies 14 meV per atom below the crystal."]}, "run_times": {"this_property": ["Our DFT code, r²SCAN single point with Bader charges (6 atoms, 1,400 k-points): 29 s on 4 vCPUs (Intel Xeon)."]}}